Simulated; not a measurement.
{"formula": "Ga2SbAs", "space_group": "P-4m2", "property": "point defect", "of": {"defect": "As on Sb's site"}, "method": {"name": "DD-RSH-CAM supercell at one k-point, with the atoms held where r²SCAN+rVV10 left them after a search in PBEsol, and corrected for its size", "program": "VASP 6.6.1, with our DFT code for the band gap and the permittivities, and pydefect 0.10.1 for the correction", "known_error": "This sort of defect wasn't checked systematically, but donors' levels deeper than 0.1 eV were 0.4 eV from measured ones on average, and anion vacancies' 0.2 eV."}, "notes": ["Charges from +2 to −2 were calculated, in a supercell of 48 atoms whose images lie 11.0 Å apart. There, at one mean-value k-point, away from Γ, VASP relaxed 13 defect structures with PBEsol, and then, with r²SCAN+rVV10, the best at each charge that the defect held. A relaxation stops, often at its first step in the second functional, once it is predicted to gain under 4 meV more in the first or 8 meV in the second, and that gain is counted. One that runs out of steps may have up to 50 meV left. The size correction (after Kumagai and Oba) uses a static permittivity of 15.9. Across a direct gap of only 0.32 eV that permittivity may be too large, and so the correction too small.", "An electron that might trap itself beside it wasn't sought. Only the nearest neighbours are listed, so longer bonds may be left out.", "The remaining notes are on the crystal's structure and ground state.", "The ground state's two gaps alone don't show whether spin–orbit coupling has inverted the bands.", "With spin–orbit coupling a gap in r²SCAN+rVV10 is usually too narrow, unless the bands are inverted, so it needn't be nearer the real one than the gap without."], "caution": "The crystal's structure or ground state is in some doubt; see the notes after the results.", "structure": {"cell": {"a": 4.157, "c": 5.88}, "sites": [["Ga", "2g", 0, 0.5, 0.2672], ["Sb", "1a", 0, 0, 0], ["As", "1c", 0.5, 0.5, 0.5]], "relaxed_in": "r²SCAN+rVV10", "starting_structure": "an ordered model of a disordered alloy, made by putting other elements into a structure from the Materials Project or the Crystallography Open Database and relaxing it with the learned potential PET-OMat"}, "values": {"host_band_gap_eV": 0.69, "stable_charges": [0], "transition_levels": []}, "ground_state": {"method": "r²SCAN+rVV10", "program": "our DFT code", "energy_above_hull_meV_per_atom": 35, "magnetic_order": "none"}, "notes_on_the_results": {"notes": ["VASP then ran DD-RSH-CAM on one of the defect's structures and on the perfect cell, with the atoms held. Those are the states that were stable in r²SCAN or might become so, and the hybrid hasn't tested any other charge. The valence-band top is the perfect cell's highest level, moved by r²SCAN's step from its k-point to the true top, and the gap of 0.7 eV is DD-RSH-CAM's by our DFT code. These values leave out spin–orbit coupling, which narrows the ground state's gap by 0.18 eV. DD-RSH-CAM's share of exact exchange falls from 100% at short range to 7% at long range, which is the inverse of the crystal's electronic permittivity, and is half way between at 0.4 Å.", "The defect is neutral at every Fermi level, with no level found in the gap. No positive state was found to be stable in the gap. No negative state was found to be stable in the gap.", "Counting from the valence-band top, the study from r²SCAN+rVV10's energies, in HSE06's gap of 0.7 eV, has no level in the gap.", "At a charge of 0, it has 4 Ga at 2.48 Å, where Sb had 4 Ga at 2.61 Å.", "The remaining notes are on the crystal's structure and ground state.", "In r²SCAN+rVV10, a gap as narrow as this crystal's is often half the real one, or less."]}, "run_times": {"this_property": ["Our DFT code, r²SCAN DFPT permittivity and Born charges with their ground state (4 atoms, 392 k-points, 4,400-point k-mesh for the density and further k-points of its own for the field's response): 1.7 min on 4 vCPUs (AMD EPYC).", "Our DFT code, RPA@r²SCAN dielectric matrix at one q-point with its ground state (4 atoms, 4 k-points, 912 empty bands, 150 eV screening cutoff): 7 s on 16 vCPUs (AMD EPYC).", "Our DFT code, DD-RSH-CAM single point (4 atoms, 245 k-points): 32 s on 16 vCPUs (AMD EPYC).", "Our DFT code, DD-RSH-CAM's screened stand-in single point with band energies (4 atoms, 245 k-points, bands at 3 k-points): 53 s on 16 vCPUs (AMD EPYC).", "Our DFT code, r²SCAN single point, 2 runs (4 atoms): 5 s (96 k-points) and 7 s (392 k-points) on 4 vCPUs (AMD EPYC).", "Our DFT code, r²SCAN single point with band energies, 4 runs (4 atoms): from 7 s (216 k-points, bands at 13 k-points) to 9 s (216 k-points, bands at 138 k-points) on 4 vCPUs (AMD EPYC), summing to 30 s.", "Our DFT code, HSE06 single point with band energies (4 atoms, 245 k-points, bands at 3 k-points): 44 s on 16 vCPUs (AMD EPYC).", "Our DFT code, r²SCAN DFPT Γ-point phonons, permittivity and Born charges with their ground state (4 atoms, 392 k-points, 4,400-point k-mesh for the density and further k-points of its own for the field's response): 47 s on 16 vCPUs (AMD EPYC).", "pydefect, finite-size charge corrections, 12 runs: 2 to 3 s each on 4 vCPUs (AMD EPYC), summing to 35 s.", "Its runs, timed or not, include those on the perfect crystal, and the semilocal search for the defect's structures."]}}